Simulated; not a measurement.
{"formula": "BaCo2Si2O7", "space_group": "C2/c", "property": "effective masses", "method": {"name": "r²SCAN+U without spin–orbit coupling or phonons, as the bare bands' conductivity masses, averaged over each edge's carriers at 300 K", "program": "The DFT code and BoltzTraP2 26.3.1"}, "notes": ["A carrier's mass is the harmonic mean over directions.", "The distance to the next band is the least at one k-point, among the states within 0.1 eV of the edge.", "A density-of-states mass is that of one band with both spins which would hold as many carriers.", "The moments are held in their order, which a real crystal may have lost at 300 K. Another order, even of nearly the same energy, can halve or double a heavy mass.", "Values are capped at 50 mₑ. A heavier mass is only rough, and the interpolation's noise can make it far too light.", "These masses can depend strongly on the U, and with the same U two codes differed by a quarter in one of our tests. Real carriers in such a crystal may hop as small polarons, which are left out.", "Coordinates of k are in the reciprocal axes of the conventional cell.", "The remaining notes are on the crystal's structure and ground state.", "In our tests on oxides, the gap in r²SCAN with a U missed measured ones by 0.5 eV on average, and was about as often too wide as too narrow.", "r²SCAN+U can choose the wrong magnetic order, or give one to a crystal that really has none."], "caution": "Some of these results are doubtful; see the notes after them.", "structure": {"cell": {"a": 7.246, "b": 12.814, "c": 13.745, "beta": 90.22}, "sites": [["Ba", "8f", 0.1982, 0.0185, 0.1222], ["Co", "4e", 0, 0.229, 0.25], ["Co", "4e", 0, 0.7728, 0.25], ["Co", "8f", 0.0315, 0.2294, 0.5105], ["Si", "8f", 0.1765, 0.3938, 0.6186], ["Si", "8f", 0.2097, 0.3773, 0.134], ["O", "8f", 0.0043, 0.3185, 0.8668], ["O", "8f", 0.0726, 0.2786, 0.1156], ["O", "8f", 0.0879, 0.4867, 0.1221], ["O", "8f", 0.1238, 0.111, 0.9436], ["O", "8f", 0.1692, 0.1153, 0.2977], ["O", "8f", 0.219, 0.1357, 0.7544], ["O", "8f", 0.2494, 0.1357, 0.489]], "relaxed_in": "r²SCAN+U (U = 2.3 eV on Co)", "starting_structure": "a measured one from the Crystallography Open Database"}, "values": {"electron_mass_mₑ": "over 50", "electron_masses_by_direction_mₑ": {"at 5° from [10−1]": 28, "at 23° from the normal to the bc plane": "over 50", "along b": "over 50"}, "electron_density_of_states_mass_mₑ": 14, "effective_density_of_conduction_states_at_300_K_per_cm3": 1.2e+21, "conduction_bottom_at": "zone-boundary point k = (0.5, 0.5, −0.5)", "distance_to_the_next_conduction_band_of_its_spin_eV": 0.0, "distance_to_the_conduction_bottom_of_the_other_spin_eV": 0.14, "hole_mass_mₑ": 11, "hole_masses_by_direction_mₑ": {"at 6° from [10−1]": 5.8, "at 29° from [101]": 11, "along b": "over 50"}, "hole_density_of_states_mass_mₑ": 7.0, "effective_density_of_valence_states_at_300_K_per_cm3": 4.7e+20, "valence_top_at": "zone-boundary point k = (0, 1, 0)", "distance_to_the_next_valence_band_of_its_spin_eV": 0.0, "distance_to_the_valence_top_of_the_other_spin_eV": 0.14}, "ground_state": {"method": "r²SCAN+U", "program": "dft", "energy_above_hull_meV_per_atom": 0, "magnetic_order": "ferrimagnetic"}, "notes_on_the_results": {"notes": ["Electrons, whose edge lies at the zone-boundary point k = (0.5, 0.5, −0.5): 28.0 mₑ at 5° from [10−1], 130 at 23° from the normal to the bc plane and 340 along b, with a harmonic mean of 65. Their density-of-states mass, that of one band with both spins which would hold as many carriers as all their valleys do, is 13.5 mₑ. At the edge's own wavevector, the next band of its spin lies 0.04 eV higher. Among the states within 0.1 eV of the edge, that vertical distance falls to zero. The other spin's edge lies about 0.14 eV higher.", "Holes, whose edge lies at the zone-boundary point k = (0, 1, 0): 5.82 mₑ at 6° from [10−1], 11.1 at 29° from [101] and 170 along b, with a harmonic mean of 11.2. Their density-of-states mass, that of one band with both spins which would hold as many carriers as all their valleys do, is 7.05 mₑ. At the edge's own wavevector, the next band of its spin lies 0.13 eV lower. Among the states within 0.1 eV of the edge, that vertical distance falls to zero. The other spin's edge lies about 0.14 eV lower.", "HSE06 puts the conduction bottom at Γ, so the electrons' masses may differ from these.", "HSE06 puts the valence top at Γ, so the holes' masses may differ from these.", "The remaining notes are on the crystal's structure and ground state.", "Its opposed Co moments are equal, as in an antiferromagnet, and it counts as ferrimagnetic only because no symmetry relates their sites."], "on_the_method": {"known_error": "We have no test on magnets or on bands as narrow as its electrons' and holes', whose masses depend strongly on the functional and the U, and whose real carriers often hop as small polarons."}}, "run_times": {"this_property": ["r²SCAN+U single point with band energies, 8 runs (48 atoms, 80 k-points, spin-polarised): from 57 s (bands at 2 k-points) to 4.5 min (bands at 160 k-points) on 16 vCPUs (AMD EPYC), summing to 22 min.", "BoltzTraP2, band interpolation and Boltzmann transport (48 atoms, 27 bands, 195 irreducible k-points): 9 s on 4 vCPUs (AMD EPYC).", "Together these used 5.9 vCPU-hours."]}}